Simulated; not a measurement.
{"formula": "LiTaO3", "space_group": "Pnma", "property": "point defect", "of": {"defect": "F on O's site", "site": ["O", "4c", 0.3917, 0.25, 0.6924]}, "method": {"name": "HSE06 supercell at one k-point, with the atoms held where r²SCAN left them after a search in PBEsol, and corrected for its size", "program": "VASP 6.6.1, with our DFT code for the band gap and the permittivities, and pydefect 0.10.1 for the correction"}, "notes": ["Charges from +1 to −1 were calculated, in a supercell of 80 atoms whose images lie 9.9 Å apart. There, at one mean-value k-point, away from Γ, VASP relaxed eleven defect structures with PBEsol, and then, with r²SCAN, the best at each charge that the defect held. A relaxation stops, often at its first step in the second functional, once it is predicted to gain under 4 meV more in the first or 8 meV in the second, and that gain is counted. One that runs out of steps may have up to 50 meV left. The size correction (after Kumagai and Oba) uses a static permittivity of 19 to 76 by axis. Of two sites it is on the one that is lowest at a charge of +1, by 0.24 eV in PBEsol. Its other charges were started only there, and on another site its levels may differ.", "Only the nearest neighbours are listed, so longer bonds may be left out.", "A shallow level's depth isn't the hybrid's own, since the model takes its mass and permittivity from the study in r²SCAN. In such a compound of Ta, HSE06's gap may be too wide as well as too narrow, and the levels' depths err with it.", "The remaining notes are on the crystal's structure and ground state.", "In a wide-gap oxide of Ti, V, Nb, Ta, Mo or W, the gap in r²SCAN is typically 0 to 15% below the measured edge of absorption, by our tests."], "caution": "Some of these results are doubtful; see the notes after them.", "values": {"host_band_gap_eV": 4.24, "stable_charges": [1, 0], "further_charges_may_be_stable": true, "transition_levels": [{"charges": "+1/0", "above_valence_band_eV": 4.24, "below_conduction_band_eV": 0.0, "kind": "shallow donor"}]}, "structure": {"cell": {"a": 5.076, "b": 8.499, "c": 4.702}, "sites": [["Li", "4a", 0, 0, 0], ["Ta", "4c", 0.0564, 0.25, 0.4431], ["O", "4c", 0.3917, 0.25, 0.6924], ["O", "8d", 0.2022, 0.6023, 0.7068]], "relaxed_in": "r²SCAN", "starting_structure": "a calculated one from the Materials Project"}, "ground_state": {"method": "r²SCAN", "program": "our DFT code", "energy_above_hull_meV_per_atom": 111, "magnetic_order": "none"}, "notes_on_the_results": {"notes": ["VASP then ran HSE06 on two of the defect's structures and on the perfect cell, with the atoms held. Those are the states that were stable in r²SCAN or might become so, and the hybrid hasn't tested any other charge. The valence-band top is the perfect cell's highest level, moved by r²SCAN's step from its k-point to the true top, and the gap of 4.2 eV is HSE06's by our DFT code. These values leave out spin–orbit coupling, which hardly changes the ground state's gap.", "As the Fermi level rises through the gap, the defect's charge goes from +1 to 0. (+1/0) is shallow: no deeper state of its electron was found, and a hydrogen-like model with a calculated band mass of 1.1 free-electron masses binds it by under 0.01 eV. No negative state was found to be stable in the gap (but no starting structure put a second electron into the first one's distortion).", "Counting from the valence-band top, the study from r²SCAN's energies, in the same gap, has (+1/0) at 4.02 eV. That study's energy at a charge of 0 isn't plain r²SCAN's, whose self-interaction tends to spread a carrier. The trapped electron's energy is taken from its orbital, as calculated in the same structure without that carrier.", "At a charge of +1, it has 2 Ta at 2.05 to 2.18 Å, where O had 2 Ta at 1.91 to 2.07 Å.", "At a charge of −1 the extra electrons spread widely from each of the search's usual starting structures that settled in PBEsol, whose conduction band lies too low. So four distorted starting structures were relaxed again at a k-point where that band lies 0.39 eV higher. None gave a settled structure with those electrons localised in the gap. A DX centre isn't ruled out.", "The remaining notes are on the crystal's structure and ground state.", "The crystal lies 111 meV per atom above another structure of this formula, a measured one (COD 2101846) in space group R3c."], "on_the_method": {"known_error": "Twenty donors' levels were 0.13 eV from measured ones on average, but the eight deeper than 0.1 eV were 0.3 off and the worst 1.2."}}, "run_times": {"this_property": ["Our DFT code, r²SCAN single point (20 atoms, 48 k-points): 11 s on 4 vCPUs (AMD EPYC).", "Our DFT code, HSE06 single point (20 atoms, 32 k-points): 26 s on 16 vCPUs (AMD EPYC).", "Our DFT code, r²SCAN single point with band energies (20 atoms, 108 k-points, bands at 4 k-points): 16 s on 4 vCPUs (Intel Xeon Platinum 8488C).", "Our DFT code, r²SCAN DFPT Γ-point phonons, permittivity and Born charges with their ground state (20 atoms, 48 k-points, 192-point k-mesh for the field's response in a reduced basis): 4.0 min on 16 vCPUs (AMD EPYC).", "pydefect, finite-size charge corrections, 15 runs: 2 to 4 s each on 4 vCPUs (AMD EPYC), summing to 37 s.", "Its runs, timed or not, include those on the perfect crystal, and the semilocal search for the defect's structures."]}}